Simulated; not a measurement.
{"formula": "Cs2TlInI6", "space_group": "R-3", "property": "orbital make-up of the electronic states", "method": {"name": "r²SCAN+rVV10, with Löwdin's projections of the states", "program": "our DFT code", "known_error": "In our tests on 61 crystals, our DFT code and VASP agreed within 0.05 eV on a centre and 1 point on a share nine times in ten, but another choice of orbitals often changes a share by 10 to 60% of itself, and typically moves a centre by 0.1 eV, or by 0.3 for an early metal's d and 0.7 for a metal's p."}, "notes": ["Our DFT code projects the states on free atoms' orbitals, made orthogonal by Löwdin's method, and our own script averages over energy, so counts and shares are approximate.", "A shell's centre is the mean energy of the middle 80% of its filled states, over all its element's atoms, and its marks are the means around their 10% and 90% points. Its count includes its share of the bonds, so a formally empty shell has one too.", "Energies are from the valence-band top, and states are counted down to −17 eV. A shell may have gaps between its marks, so its centre is a mean and needn't be a level. Weight in a distant band can pull a mark far out, and the centre too.", "The shares of the highest filled and the lowest empty state are means over any states that are degenerate with them. Those within 0.3 eV can differ, since a flatter band nearby can outweigh that state.", "The rest of the states lies in shells that aren't named, such as most elements' outer s, or in no orbital, as between the atoms. Most metals' empty p shells aren't projected on, so their neighbours' counts and shares take in part of that weight.", "The empty d shell of Cs isn't projected on, so the other atoms' shares take in part of that weight.", "These states are calculated without spin–orbit coupling, which would split Cs 5p, I 5p, In 5p and Tl 6p.", "The remaining notes are on the crystal's structure and ground state.", "Without spin–orbit coupling, the gap in r²SCAN+rVV10 of a halide of Tl or Pb is typically about 10% too narrow.", "With spin–orbit coupling a gap in r²SCAN+rVV10 is usually too narrow, so it needn't be nearer the real one than the gap without."], "structure": {"cell": {"a": 8.905, "c": 19.981}, "sites": [["Cs", "6c", 0, 0, 0.2469], ["Tl", "3a", 0, 0, 0], ["In", "3b", 0, 0, 0.5], ["I", "18f", 0.032, 0.4498, 0.2503]], "relaxed_in": "r²SCAN+rVV10", "starting_structure": "a calculated one from the Alexandria database"}, "values": {"filled_shells": {"Cs 5p": {"electrons_per_atom": 6.0, "centre_eV": -7.7, "lower_mark_eV": -7.7, "upper_mark_eV": -7.7}, "Tl 6s": {"electrons_per_atom": 1.9, "centre_eV": -4.08, "lower_mark_eV": -5.7, "upper_mark_eV": -0.3}, "Tl 6p": {"electrons_per_atom": 1.1, "centre_eV": null, "lower_mark_eV": null, "upper_mark_eV": -1.2}, "In 5s": {"electrons_per_atom": 1.1, "centre_eV": -5.78, "lower_mark_eV": -11.8, "upper_mark_eV": -4.0}, "In 5p": {"electrons_per_atom": 1.7, "centre_eV": null, "lower_mark_eV": null, "upper_mark_eV": -2.1}, "I 5p": {"electrons_per_atom": 5.4, "centre_eV": -1.44, "lower_mark_eV": -3.2, "upper_mark_eV": -0.6}}, "shares_within_0.3_eV_of_the_valence_band_top_percent": {"I 5p": 76, "Tl 6s": 19, "In 5p": 1, "the rest": 2}, "shares_within_0.3_eV_of_the_conduction_band_bottom_percent": {"In 5s": 37, "I 5p": 36, "Tl 6p": 17, "Tl 6s": 1, "In 5p": 1, "the rest": 9}, "shares_of_the_highest_filled_state_percent": {"I 5p": 76, "Tl 6s": 22, "In 5s": 1, "the rest": 2}, "shares_of_the_lowest_empty_state_percent": {"In 5s": 37, "I 5p": 33, "Tl 6p": 21, "the rest": 9}}, "ground_state": {"method": "r²SCAN+rVV10", "program": "our DFT code", "energy_above_hull_meV_per_atom": 28, "magnetic_order": "none"}, "notes_on_the_results": {"notes": ["Part of Tl 6p lies far down, among the s bands, which pull its lower mark down to −11.8 eV, and can pull its centre too, which comes out at −4.06 eV, so neither is given as a value.", "Part of In 5p lies far down, among the s bands, which pull its lower mark down to −11.9 eV, and can pull its centre too, which comes out at −5.41 eV, so neither is given as a value.", "The highest energy at which Cs 5p holds most of the states is −7.65 eV, and the next band begins 1.55 eV above that."]}, "run_times": {"this_property": ["Our DFT code, r²SCAN+rVV10 single point with density of states (10 atoms, 4×4×4 k-mesh, 8×8×8 k-mesh for the density of states): 40 s on 16 vCPUs (Intel Xeon)."]}}